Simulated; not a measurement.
{"formula": "EuMgSi", "space_group": "Pnma", "property": "orbital make-up of the electronic states", "method": {"name": "r²SCAN, with Löwdin's projections of the states", "program": "our DFT code", "known_error": "In our tests on 61 crystals, our DFT code and VASP agreed within 0.05 eV on a centre and 1 point on a share nine times in ten, but another choice of orbitals often changes a share by 10 to 60% of itself, and typically moves a centre by 0.1 eV, or by 0.3 for an early metal's d and 0.7 for a metal's p."}, "notes": ["Our DFT code projects the states on free atoms' orbitals, made orthogonal by Löwdin's method, and our own script averages over energy, so counts and shares are approximate.", "A shell's centre is the mean energy of the middle 80% of its filled states, over all its element's atoms, and its marks are the means around their 10% and 90% points. Its count includes its share of the bonds, so a formally empty shell has one too.", "Energies are from the Fermi level, and states are counted down to −12 eV, or −17 for Eu 5d and Si 3p. A shell may have gaps between its marks, so its centre is a mean and needn't be a level. Weight in a distant band can pull a mark far out, and the centre too.", "Densities of states are of both spins, and are converged to about 5%, except beside narrow peaks and in dips. Those at the Fermi level are averaged over about 0.1 eV, so beside a steep edge they take in its tail.", "The rest of the states lies in shells that aren't named, such as most elements' outer s, or in no orbital, as between the atoms. Most metals' empty p shells aren't projected on, so their neighbours' counts and shares take in part of that weight.", "The d shell of Eu is wide enough to take in part of the neighbours' states, so its weight in the filled states and at the Fermi level can be too high.", "These states are calculated without spin–orbit coupling, which would split Eu 4f.", "The remaining notes are on the crystal's structure and ground state.", "r²SCAN puts Eu's filled 4f levels too high, which narrows the gap of a compound of divalent Eu or closes it, and its volume can be 5% too small.", "r²SCAN can choose the wrong magnetic order in a metal."], "structure": {"cell": {"a": 7.571, "b": 4.487, "c": 8.391}, "sites": [["Eu", "4c", 0.017, 0.25, 0.1834], ["Mg", "4c", 0.1459, 0.25, 0.5646], ["Si", "4c", 0.2761, 0.25, 0.8887]], "relaxed_in": "r²SCAN", "starting_structure": "a calculated one from the Materials Project"}, "values": {"filled_shells": {"Eu 5d": {"electrons_per_atom": 1.8, "centre_eV": -2.67, "lower_mark_eV": -7.4, "upper_mark_eV": -0.5}, "Eu 4f": {"electrons_per_atom": 6.8, "centre_eV": -0.3, "lower_mark_eV": -0.4, "upper_mark_eV": -0.2}, "Si 3p": {"electrons_per_atom": 3.6, "centre_eV": -1.98, "lower_mark_eV": -3.7, "upper_mark_eV": -0.9}}, "states_at_the_fermi_level_per_eV_per_atom": 0.43, "mean_states_per_eV_per_atom_in_ranges_from_the_fermi_level": {"−1.5 to 0 eV": 1.98, "−0.3 to 0 eV": 3.67, "0 to 0.3 eV": 0.29, "0 to 1.5 eV": 0.42}, "shares_at_the_fermi_level_percent": {"Eu 4f": 62, "Eu 5d": 21, "Si 3p": 10, "the rest": 6}, "states_at_the_fermi_level_per_eV_per_atom_of_its_element": {"Eu 5d": 0.28, "Eu 4f": 0.81, "Si 3p": 0.13}}, "ground_state": {"method": "r²SCAN", "program": "our DFT code", "energy_above_hull_meV_per_atom": 0, "magnetic_order": "ferromagnetic"}, "notes_on_the_results": {"notes": ["Within 1.5 eV of the Fermi level the density of states, per eV and atom and averaged over about 0.1 eV, is highest (8.74) at −0.30 eV. It stays above half of that from −0.42 to −0.18 eV. Within 1.5 eV of the Fermi level it is lowest (0.22) at −0.65 eV."]}, "run_times": {"this_property": ["Our DFT code, r²SCAN single point with density of states (12 atoms, 200 k-points, 1,080-point k-mesh for the density of states, spin-polarised): 77 s on 16 vCPUs (AMD EPYC)."]}}